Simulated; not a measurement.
{"formula": "CsZnGaAs2", "space_group": "C2/m", "property": "spin–orbit splittings at the band edges", "method": {"name": "r²SCAN with spin–orbit coupling", "program": "dft", "known_error": "In our tests on 11 semiconductors with no atom heavier than tellurium, r²SCAN's split-off energies were typically 5% under the measured ones (in Carrier and Wei, arXiv:cond-mat/0403409), while its gaps are usually too narrow, and its spin splittings have had only one test against measurement (Sakano et al., arXiv:1205.3005)."}, "notes": ["The bands, and so the gap, were made self-consistent with spin–orbit coupling, with no atom moved.", "The crystal has an inversion, which with time reversal keeps every level twofold, so no band's spins are split.", "Coordinates of k are in the reciprocal axes of the conventional cell."], "caution": "The crystal's structure or ground state is in some doubt; see the notes after the results.", "structure": {"cell": {"a": 13.335, "b": 4.103, "c": 10.227, "beta": 98.3}, "sites": [["Cs", "4i", 0.1518, 0, 0.1574], ["Zn", "4i", 0.1775, 0, 0.5692], ["Ga", "4i", 0.4496, 0, 0.3309], ["As", "4i", 0.1169, 0, 0.7914], ["As", "4i", 0.3725, 0, 0.5587]], "relaxed_in": "r²SCAN+rVV10", "starting_structure": "a calculated one from the Alexandria database"}, "values": {"r²SCAN_gap_without_the_coupling_eV": 0.6, "r²SCAN_gap_with_the_coupling_eV": 0.56, "valence_top_at": "zone-boundary point k = (0, 0, 0.5)", "conduction_bottom_at": "near k = (0.73, 0, 0.25)", "valence_spin_splitting_meV": 0, "valence_spin_splitting_coefficient_α_eV_Å": 0, "conduction_spin_splitting_meV": 0, "conduction_spin_splitting_coefficient_α_eV_Å": 0}, "ground_state": {"method": "r²SCAN+rVV10", "program": "dft", "energy_above_hull_meV_per_atom": 54, "magnetic_order": "none"}, "notes_on_the_results": {"notes": ["Without the coupling, neither edge is a threefold level that lies clear of the other bands, so no split-off energy is given.", "The remaining notes are on the crystal's structure and ground state.", "The crystal lies 54 meV per atom above another structure of this formula, one from our own calculations in space group P2_1/c.", "At its size, the gap in r²SCAN+rVV10 is typically 20 to 40% too narrow, by our tests, and can be under half the real one."]}, "run_times": {"this_property": ["r²SCAN single point, 2 runs (10 atoms): 11 s (40 k-points) and 23 s (144 k-points) on 4 vCPUs (Intel Xeon).", "r²SCAN single point with band energies (10 atoms, 96 k-points, bands at 141 k-points): 15 s on 16 vCPUs (Intel Xeon).", "r²SCAN single point with band energies (10 atoms, 96 k-points, bands at 21 k-points): 23 s on 4 vCPUs (Intel Xeon).", "r²SCAN+SOC single point with band energies (10 atoms, 60 k-points, with a search for the band edges over many further k-points): 13 s on 16 vCPUs (Intel Xeon).", "Together these used 11 vCPU-minutes."]}}